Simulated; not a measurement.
{"formula": "Rb2Nd2ZrSe6", "space_group": "C2/m", "property": "relaxed structure and formation energy", "method": {"name": "r²SCAN+rVV10", "program": "our DFT code"}, "notes": ["A learned potential took the relaxation's first steps, and DFT finished it. No distortion of lower symmetry was looked for, except any that an order of spins or orbitals brings, so the crystal may be unstable against one.", "The hull is built from a list of measured and predicted phases of these elements, in the same method. Most of those were relaxed by a learned potential and then loosely by DFT, which in a few left the potential's cell as it was.", "A label such as Se1 counts that element's sites, in the structure's order.", "Our list of phases has no other structure of this formula, so none was compared.", "Nd is calculated as trivalent, with its 4f electrons held in the core, so their moment and levels are left out. Its PAW file is pslibrary's, regenerated with an added f projector that was set by agreement with VASP.", "Holding 4f in the core leaves false steps in formation energy from one lanthanide to the next. The energy above the hull mostly cancels these steps. A frozen 4f shell overstates the lanthanides' contraction. In our r²SCAN tests against measured cells, insulators' volumes were typically 2% too large with Pr or Nd and 1 to 2% too small with Dy to Tm, against 0.5% too large with Y, La or Lu.", "The gap in r²SCAN+rVV10 is typically 20 to 30% too narrow, by our tests."], "values": {"formation_energy_eV_per_atom": -1.879, "energy_above_hull_meV_per_atom": 21, "band_gap_eV": 1.79, "gap_is_direct": false, "least_direct_gap_eV": 2.08, "density_g_per_cm3": 4.71, "volume_Å3_per_atom": 32.81, "magnetic_order_without_4f_moments": "none", "dimensions_of_bonding": 3, "is_polar": false, "nearest_neighbours_Å": {"Zr–Se": 2.72, "Nd–Se": 2.94, "Rb–Se": 3.4}, "neighbours": {"Rb": "6 Se (2 at 3.40, 2 at 3.41 and 2 at 3.48 Å)", "Nd": "6 Se (2 at 2.94 and 4 at 2.95 Å) [NdSe₆ octahedron, angles 81 to 95°]", "Zr": "6 Se (2 at 2.72 and 4 at 2.73 Å) [ZrSe₆ octahedron]", "Se1": "1 Zr at 2.72 Å, 2 Nd at 2.94 Å and 2 Rb at 3.40 Å", "Se2": "1 Zr at 2.73 Å, 2 Nd at 2.95 Å and 2 Rb at 3.41 and 3.48 Å"}, "lowest_mixture_of_other_formulas": [{"formula": "RbNdSe2", "space_group": "R-3m", "share_of_atoms": 0.727, "formation_energy_eV_per_atom": -2.024, "structure_is_from": "the Materials Project"}, {"formula": "ZrSe2", "space_group": "P-3m1", "share_of_atoms": 0.273, "formation_energy_eV_per_atom": -1.57, "structure_is_from": "the Materials Project"}], "energy_above_that_mixture_meV_per_atom": 21}, "structure": {"cell": {"a": 7.24, "b": 12.417, "c": 8.411, "beta": 107.32}, "sites": [["Rb", "4g", 0, 0.1727, 0], ["Nd", "4h", 0, 0.3334, 0.5], ["Zr", "2c", 0, 0, 0.5], ["Se", "4i", 0.2405, 0, 0.305], ["Se", "8j", 0.2239, 0.1545, 0.6965]], "relaxed_in": "r²SCAN+rVV10", "before_relaxation": {"source": "a calculated one from the Alexandria database", "space_group": "C2/m", "cell": {"a": 7.306, "b": 12.512, "c": 8.569, "beta": 107.01}, "sites": [["Rb", "4g", 0, 0.1713, 0], ["Nd", "4h", 0, 0.3332, 0.5], ["Zr", "2c", 0, 0, 0.5], ["Se", "4i", 0.2418, 0, 0.308], ["Se", "8j", 0.2225, 0.155, 0.6936]]}}, "notes_on_the_results": {"notes": ["Through its 6 Se, Nd shares edges with 3 Nd and 3 Zr. Through its 6 Se, Zr shares edges with 6 Nd. That count leaves out Rb.", "The formation energy is relative to bcc Rb, double hcp Nd, ω-Zr (lower in r²SCAN+rVV10 than its usual form) and trigonal Se.", "No moments survive from a start with parallel spins.", "The band gap is indirect, from Γ to the zone-boundary point k = (0, 1, 0). The least direct gap lies at the zone-boundary point k = (0, 1, 0). Here k is in the reciprocal axes of the conventional cell."], "on_the_method": {"known_error": "On compounds with a large volume per atom in our tests, it missed measured formation enthalpies by 0.06 eV per atom and volumes by 1.7% on average. Its competing phases and elements may have used any of our builds. Put on one zero, their energies agreed within 0.13 meV per atom in nine of ten, but about one magnetic run in fifty ended in another state."}}, "run_times": {"relaxation_and_ground_state": ["The learned potential PET-OMat, first guess at the structure, which DFT may not use (11 atoms): 8 s on 4 vCPUs (Intel Xeon).", "Our DFT code, r²SCAN+rVV10 single point (11 atoms, 24 k-points, spin-polarised): 27 s on 4 vCPUs (Intel Xeon).", "Our DFT code, r²SCAN+rVV10 single point (11 atoms, 100 k-points): 13 s on 16 vCPUs (Intel Xeon).", "Our DFT code, r²SCAN+rVV10 relaxation (11 atoms, 24 k-points, 5 steps): 9 s on 16 vCPUs (Intel Xeon).", "Our DFT code, r²SCAN+rVV10 single point with band energies (11 atoms, 24 k-points, bands at 77 k-points): 7 s on 16 vCPUs (AMD EPYC).", "Our DFT code, r²SCAN+rVV10 single point with band energies (11 atoms, 24 k-points, bands at 10 k-points): 22 s on 4 vCPUs (Intel Xeon).", "Together these used 12 vCPU-minutes."]}}